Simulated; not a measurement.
{"title": "Cd dissolved in PtAl₂", "series": ["Cd in intermetallic compounds, on a host atom's site", "Guests in PtAl₂, on the Al site", "Guests in PtAl₂, on the Pt site"], "method": "Plane-wave PAW DFT in our DFT code, in a neutral periodic cell of the ideal crystal, of fixed size, at 0 K, with no zero-point energy or spin–orbit coupling. The learned potential PET-OMat-S 1.0 proposed starting structures, and gives none of the values. r²SCAN relaxed them with quicker settings: a 2×2×2 k-mesh, a smearing of 0.2 eV, coarser grids, larger cores for a host's late metals, and plane waves that fade out around 390 eV. r²SCAN's energies are single points at those structures, on a 6×6×6 mesh (interpolated from a coarser one) with that cutoff at 570 eV and a search for lower electronic and magnetic states, and are extrapolated from a smearing of 0.1 eV to none. PBEsol, RPBE and optB86b-vdW gave single points on the coarse mesh, with spin only where r²SCAN has moments and with those structures stretched to each one's own lattice, and take r²SCAN's correction for the mesh.", "definitions": "A solution energy is that of putting one guest atom in the crystal, and is positive where that costs energy. The guest comes from hexagonal close-packed Cd. A removed host atom goes to a reservoir at either of two limits. Each is where the host meets that pure element (face-centred cubic Pt; face-centred cubic Al) or, if that comes first, where the other element's vacancies cost nothing. Each method has its own limits, which are named as in r²SCAN. These are outer bounds, which ignore antisites, the host's other compounds and any that the guest would form. A relaxation volume is by how much the defect would swell a free crystal, from the cell's pressure. The strain energy is roughly what that swelling would take off the solution energy, and hasn't been taken off. A route's highest saddle includes the making of any vacancy, and so is its activation energy in equilibrium, along its easiest direction. Routes and sites that aren't listed aren't compared, and may be lower.", "known_errors": "These solution energies haven't been checked against measurements. In compounds, activation energies were on average 51% off the measured ones, and 9 of 10 were too high. That misses our mark for the values. In tests, a final mesh 1.6 times as dense moved 9 solution energies by 0.03 eV on average (0.9% of their size, and 0.06 eV at most). Cells of twice the size moved 15 solution energies by 0.05 eV on average (1.4% of their size, and 0.19 eV at most). VASP in our DFT code's place moved 9 solution energies by 0.01 eV on average (0.3% of their size, and 0.03 eV at most).", "host": {"name": "PtAl₂", "structure": "fluorite", "space_group": "Fm-3m (225)", "r²SCAN lattice constants, Å": [5.906, 5.906, 5.906], "r²SCAN bulk modulus, GPa": 141, "supercell": "96 sites, at least 11.81 Å from their images", "formation energy, eV per atom": {"r²SCAN": -0.97, "PBEsol": -0.87, "RPBE": -0.88, "optB86b-vdW": -0.88}, "r²SCAN mean Bader charges, e": {"Pt": -4.03, "Al": 2.02}, "r²SCAN chemical potentials, in eV from the pure elements'": {"Pt-rich": {"Pt": 0.0, "Al": -1.45}, "Al-rich": {"Pt": -2.9, "Al": 0.0}}}, "sites": {"on the Pt site": {"solution energy, eV": {"against pure Pt": {"r²SCAN": 3.38, "PBEsol": 3.06, "RPBE": 3.23, "optB86b-vdW": 3.14}, "Pt-rich": {"r²SCAN": 3.38, "PBEsol": 3.06, "RPBE": 3.23, "optB86b-vdW": 3.14}, "Al-rich": {"r²SCAN": 0.48, "PBEsol": 0.46, "RPBE": 0.59, "optB86b-vdW": 0.49}}, "agreement": "r²SCAN, PBEsol, RPBE and optB86b-vdW put its value against pure Pt from 3.06 to 3.38 eV, a spread of 9% of r²SCAN's value.", "in r²SCAN": {"guest's nearest atoms' distances, Å": {"Al": [2.71, 2.71, 2.71, 2.71, 2.71, 2.71, 2.71, 2.71]}, "guest's Bader charge, e": -2.03, "guest's Bader volume, Å³": 31.7, "guest's moment, μB": 0.0, "relaxation volume, Å³": 9.1, "those distances in the perfect crystal, Å": {"Al": [2.56, 2.56, 2.56, 2.56, 2.56, 2.56, 2.56, 2.56]}, "guest's distance from the site, Å": 0.0, "largest move of a host atom, Å": 0.15, "strain energy of the fixed cell, eV": 0.02, "atoms around the guest (x y z from it, Å)": "Al 1.56 1.56 1.56; Al -1.56 1.56 1.56; Al 1.56 1.56 -1.56; Al -1.56 -1.57 1.56; Al -1.57 1.56 -1.56; Al 1.56 -1.57 -1.56; Al -1.56 -1.57 -1.56; Al 1.56 -1.57 1.56"}}, "on the Al site": {"solution energy, eV": {"against pure Al": {"r²SCAN": 1.34, "PBEsol": 1.26, "RPBE": 1.28, "optB86b-vdW": 1.28}, "Pt-rich": {"r²SCAN": -0.11, "PBEsol": -0.04, "RPBE": -0.04, "optB86b-vdW": -0.05}, "Al-rich": {"r²SCAN": 1.34, "PBEsol": 1.26, "RPBE": 1.28, "optB86b-vdW": 1.28}}, "agreement": "r²SCAN, PBEsol, RPBE and optB86b-vdW put its value against pure Al from 1.26 to 1.34 eV, a spread of 6% of r²SCAN's value.", "in r²SCAN": {"guest's nearest atoms' distances, Å": {"Pt": [2.69, 2.69, 2.69, 2.69], "Al": [2.97, 2.97, 2.97, 2.97, 2.97, 2.98]}, "guest's Bader charge, e": 0.3, "guest's Bader volume, Å³": 18.3, "guest's moment, μB": 0.0, "relaxation volume, Å³": 6.5, "those distances in the perfect crystal, Å": {"Pt": [2.56, 2.56, 2.56, 2.56], "Al": [2.95, 2.95, 2.95, 2.95, 2.95, 2.95]}, "guest's distance from the site, Å": 0.0, "largest move of a host atom, Å": 0.13, "strain energy of the fixed cell, eV": 0.01, "atoms around the guest (x y z from it, Å)": "Pt 1.55 -1.55 -1.55; Pt -1.55 -1.55 1.55; Pt -1.55 1.55 -1.55; Pt 1.55 1.55 1.55; Al -2.97 0.00 0.00; Al 0.00 0.00 -2.97; Al 0.00 -2.97 0.00; Al 0.00 2.97 0.00; Al 0.00 0.00 2.97; Al 2.98 0.00 0.00"}}}, "compared": {"Pt-rich": {"lowest of these sites": {"r²SCAN": "Al site", "PBEsol": "Al site", "RPBE": "Al site", "optB86b-vdW": "Al site"}, "each route's highest saddle over the guest on its lowest site, eV": {"by Al vacancies": {"r²SCAN": 1.85, "PBEsol": 2.0, "RPBE": 1.51, "optB86b-vdW": 1.77}}}, "Al-rich": {"lowest of these sites": {"r²SCAN": "Pt site", "PBEsol": "Pt site", "RPBE": "Pt site", "optB86b-vdW": "Pt site"}, "each route's highest saddle over the guest on its lowest site, eV": {"by Al vacancies": {"r²SCAN": 4.16, "PBEsol": 4.09, "RPBE": 3.52, "optB86b-vdW": 3.89}}}}, "run_times": ["r²SCAN relaxation of the perfect supercell, in our DFT code (96 atoms): 54 s on 16 vCPUs (Intel Xeon).", "r²SCAN single points at the full cutoff, on the fine mesh with a search for lower electronic states, and on the coarse mesh, in our DFT code, 3 runs (96 atoms): 28 to 31 s each on one H100.", "single points in PBEsol, RPBE, optB86b-vdW, in our DFT code, 3 runs (96 atoms): 9 to 12 s each on one H100.", "relaxations of a reference crystal or molecule in each functional, in our DFT code, 8 runs (1 to 3 atoms): 6 to 29 s each on 8 vCPUs (AMD EPYC, AMD EPYC 9755).", "a search for single sites' forms with the learned potential PET-OMat-S 1.0, which only proposes structures, 2 runs (96 atoms): 53 to 54 s each on 4 vCPUs (AMD EPYC).", "r²SCAN relaxations of one site, in our DFT code, 2 runs (96 atoms): 33 to 35 s each on 8 vCPUs (AMD EPYC 9755)."]}